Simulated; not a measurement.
{"series": "Responses to fields and strains: HfO2 with n Gd on cation sites and n Nb on cation sites, in a cell of 32 formula units, stress-free", "what_changes": "the number n", "about": "These values are gathered from the members' own records, and the series may have further members that aren't given here. A pair of members is compared in the methods that have both. The methods disagree on it if two put it in opposite orders, each by more than any stated margin, and it's otherwise too close to tell if one is within that margin. Signs are counted likewise. A percentage is null where the mean size is within the margin. Agreement between methods doesn't show that they're right.", "quantities": [{"quantity": "the polar phase's mean static permittivity", "methods_and_checks": ["DFT, for one domain at 0 K, from structures that the learned potential PET-MAD proposed. Each functional has its own relaxations. Against measurements, the static permittivity of stress-free cells in r²SCAN+rVV10 had errors of −31 to +145% (8 values) in HfO2 and its alloys and −11 to +27% (6 values) in ZrO2 and its alloys."], "members": [{"member": "n = 0 (Hf32O64)", "r²SCAN+rVV10": 20.9, "r²SCAN": 21.6, "PBEsol": 22.3, "LDA": 21.1, "HSE06": 20.8}, {"member": "n = 1 (Hf30GdNbO64)", "r²SCAN+rVV10": 21.6, "r²SCAN": 22.4, "PBEsol": 23.0, "LDA": 21.7, "HSE06": 21.6}, {"member": "n = 2 (Hf28Gd2Nb2O64)", "r²SCAN+rVV10": 22.4, "r²SCAN": 23.2, "PBEsol": 23.8, "LDA": 22.4, "HSE06": 22.5}, {"member": "n = 4 (Hf24Gd4Nb4O64)", "r²SCAN+rVV10": 24.3, "r²SCAN": 25.5, "PBEsol": 25.7, "LDA": 23.9, "HSE06": 25.4}], "agreement": {"margin": 0.2, "all methods": {"on_each_member's_sign": {"agree": 4, "disagree": 0}, "on_each_pair's_order": {"agree": 6, "disagree": 0}}, "r²SCAN against r²SCAN+rVV10": {"on_each_member's_sign": {"agree": 4, "disagree": 0}, "on_each_pair's_order": {"agree": 6, "disagree": 0}, "mean_difference": 0.875, "mean_absolute_difference_as_percent_of_the_mean_size": 3.9, "mean_absolute_difference_in_changes_between_members_as_percent_of_their_mean_size": 13.6}, "PBEsol against r²SCAN+rVV10": {"on_each_member's_sign": {"agree": 4, "disagree": 0}, "on_each_pair's_order": {"agree": 6, "disagree": 0}, "mean_difference": 1.4, "mean_absolute_difference_as_percent_of_the_mean_size": 6.3, "mean_absolute_difference_in_changes_between_members_as_percent_of_their_mean_size": 0.0}, "LDA against r²SCAN+rVV10": {"on_each_member's_sign": {"agree": 4, "disagree": 0}, "on_each_pair's_order": {"agree": 6, "disagree": 0}, "mean_difference": -0.025, "mean_absolute_difference_as_percent_of_the_mean_size": 0.8, "mean_absolute_difference_in_changes_between_members_as_percent_of_their_mean_size": 17.3}, "HSE06 against r²SCAN+rVV10": {"on_each_member's_sign": {"agree": 4, "disagree": 0}, "on_each_pair's_order": {"agree": 6, "disagree": 0}, "mean_difference": 0.275, "mean_absolute_difference_as_percent_of_the_mean_size": 1.5, "mean_absolute_difference_in_changes_between_members_as_percent_of_their_mean_size": 33.6}}}, {"quantity": "the polar phase's e33, in C/m²", "methods_and_checks": ["DFT, for one domain at 0 K, from structures that the learned potential PET-MAD proposed. Each functional has its own relaxations. Signs are for an axis along the polarisation, as counted from the fluorite structure. This quantity wasn't checked against measurements in HfO2 or ZrO2."], "members": [{"member": "n = 0 (Hf32O64)", "r²SCAN+rVV10": -1.4, "r²SCAN": -1.27, "PBEsol": -1.34, "LDA": -1.47, "HSE06": -1.3}, {"member": "n = 1 (Hf30GdNbO64)", "r²SCAN+rVV10": -1.45, "r²SCAN": -1.34, "PBEsol": -1.38, "LDA": -1.51, "HSE06": -1.35}, {"member": "n = 2 (Hf28Gd2Nb2O64)", "r²SCAN+rVV10": -1.51, "r²SCAN": -1.39, "PBEsol": -1.42, "LDA": -1.56, "HSE06": -1.39}, {"member": "n = 4 (Hf24Gd4Nb4O64)", "r²SCAN+rVV10": -1.84, "r²SCAN": -1.8, "PBEsol": -1.7, "LDA": -1.81, "HSE06": -2.02}], "agreement": {"margin": 0.015, "all methods": {"on_each_member's_sign": {"agree": 4, "disagree": 0}, "on_each_pair's_order": {"agree": 6, "disagree": 0}}, "r²SCAN against r²SCAN+rVV10": {"on_each_member's_sign": {"agree": 4, "disagree": 0}, "on_each_pair's_order": {"agree": 6, "disagree": 0}, "mean_difference": 0.1, "mean_absolute_difference_as_percent_of_the_mean_size": 6.5, "mean_absolute_difference_in_changes_between_members_as_percent_of_their_mean_size": 20.3}, "PBEsol against r²SCAN+rVV10": {"on_each_member's_sign": {"agree": 4, "disagree": 0}, "on_each_pair's_order": {"agree": 6, "disagree": 0}, "mean_difference": 0.09, "mean_absolute_difference_as_percent_of_the_mean_size": 5.8, "mean_absolute_difference_in_changes_between_members_as_percent_of_their_mean_size": 18.8}, "LDA against r²SCAN+rVV10": {"on_each_member's_sign": {"agree": 4, "disagree": 0}, "on_each_pair's_order": {"agree": 6, "disagree": 0}, "mean_difference": -0.0375, "mean_absolute_difference_as_percent_of_the_mean_size": 3.4, "mean_absolute_difference_in_changes_between_members_as_percent_of_their_mean_size": 22.5}, "HSE06 against r²SCAN+rVV10": {"on_each_member's_sign": {"agree": 4, "disagree": 0}, "on_each_pair's_order": {"agree": 6, "disagree": 0}, "mean_difference": 0.035, "mean_absolute_difference_as_percent_of_the_mean_size": 8.1, "mean_absolute_difference_in_changes_between_members_as_percent_of_their_mean_size": 65.2}}}, {"quantity": "the polar phase's d33 with its plane clamped, in pm/V", "methods_and_checks": ["DFT, for one domain at 0 K, from structures that the learned potential PET-MAD proposed. Each functional has its own relaxations. Signs are for an axis along the polarisation, as counted from the fluorite structure. This quantity wasn't checked against measurements in HfO2 or ZrO2."], "members": [{"member": "n = 0 (Hf32O64)", "r²SCAN+rVV10": -3.42, "r²SCAN": -3.1, "PBEsol": -3.42, "LDA": -3.64, "HSE06": -3.11}, {"member": "n = 1 (Hf30GdNbO64)", "r²SCAN+rVV10": -3.67, "r²SCAN": -3.35, "PBEsol": -3.63, "LDA": -3.85, "HSE06": -3.35}, {"member": "n = 2 (Hf28Gd2Nb2O64)", "r²SCAN+rVV10": -3.93, "r²SCAN": -3.59, "PBEsol": -3.85, "LDA": -4.08, "HSE06": -3.53}, {"member": "n = 4 (Hf24Gd4Nb4O64)", "r²SCAN+rVV10": -5.12, "r²SCAN": -4.98, "PBEsol": -4.85, "LDA": -5.02, "HSE06": -5.7}], "agreement": {"margin": 0.05, "all methods": {"on_each_member's_sign": {"agree": 4, "disagree": 0}, "on_each_pair's_order": {"agree": 6, "disagree": 0}}, "r²SCAN against r²SCAN+rVV10": {"on_each_member's_sign": {"agree": 4, "disagree": 0}, "on_each_pair's_order": {"agree": 6, "disagree": 0}, "mean_difference": 0.28, "mean_absolute_difference_as_percent_of_the_mean_size": 6.9, "mean_absolute_difference_in_changes_between_members_as_percent_of_their_mean_size": 11.2}, "PBEsol against r²SCAN+rVV10": {"on_each_member's_sign": {"agree": 4, "disagree": 0}, "on_each_pair's_order": {"agree": 6, "disagree": 0}, "mean_difference": 0.0975, "mean_absolute_difference_as_percent_of_the_mean_size": 2.4, "mean_absolute_difference_in_changes_between_members_as_percent_of_their_mean_size": 15.9}, "LDA against r²SCAN+rVV10": {"on_each_member's_sign": {"agree": 4, "disagree": 0}, "on_each_pair's_order": {"agree": 6, "disagree": 0}, "mean_difference": -0.112, "mean_absolute_difference_as_percent_of_the_mean_size": 4.0, "mean_absolute_difference_in_changes_between_members_as_percent_of_their_mean_size": 18.5}, "HSE06 against r²SCAN+rVV10": {"on_each_member's_sign": {"agree": 4, "disagree": 0}, "on_each_pair's_order": {"agree": 6, "disagree": 0}, "mean_difference": 0.113, "mean_absolute_difference_as_percent_of_the_mean_size": 10.0, "mean_absolute_difference_in_changes_between_members_as_percent_of_their_mean_size": 55.0}}}, {"quantity": "the tetragonal phase's mean static permittivity", "methods_and_checks": ["DFT, for one domain at 0 K, from structures that the learned potential PET-MAD proposed. Each functional has its own relaxations. Against measurements, the static permittivity of stress-free cells in r²SCAN+rVV10 had errors of −31 to +145% (8 values) in HfO2 and its alloys and −11 to +27% (6 values) in ZrO2 and its alloys."], "members": [{"member": "n = 0 (Hf32O64)", "r²SCAN+rVV10": 79.6, "r²SCAN": 122.1, "PBEsol": 85.4, "LDA": 56.2, "HSE06": 81.3}, {"member": "n = 1 (Hf30GdNbO64)", "r²SCAN+rVV10": 72.3, "PBEsol": 77.8, "LDA": 53.7, "HSE06": 78.9}, {"member": "n = 2 (Hf28Gd2Nb2O64)", "note": "In r²SCAN+rVV10, r²SCAN, PBEsol and HSE06 the tetragonal cell has distorted with the cell's own period, and only 64 to 68% of the Hf and Zr that could have eight bonds keep them. That can halve its permittivity. The other methods are in a less distorted form. The tetragonal phase's ions don't respond linearly to fields of ±1 MV/cm in r²SCAN+rVV10, so its linear values may hold only for much smaller ones.", "r²SCAN+rVV10": 40.4, "r²SCAN": 47.0, "PBEsol": 40.5, "LDA": 45.8, "HSE06": 39.3}, {"member": "n = 4 (Hf24Gd4Nb4O64)", "note": "In every method the tetragonal cell has distorted with the cell's own period, and only 71 to 79% of the Hf and Zr that could have eight bonds keep them. That can halve its permittivity.", "r²SCAN+rVV10": 37.5, "r²SCAN": 39.3, "PBEsol": 40.7, "LDA": 35.3, "HSE06": 36.9}], "agreement": {"margin": 0.6, "all methods": {"on_each_member's_sign": {"agree": 4, "disagree": 0}, "on_each_pair's_order": {"agree": 5, "disagree": 0, "too_close_to_tell": 1}}, "PBEsol against r²SCAN+rVV10": {"on_each_member's_sign": {"agree": 4, "disagree": 0}, "on_each_pair's_order": {"agree": 5, "disagree": 0, "too_close_to_tell": 1}, "mean_difference": 3.65, "mean_absolute_difference_as_percent_of_the_mean_size": 6.4, "mean_absolute_difference_in_changes_between_members_as_percent_of_their_mean_size": 12.3}, "LDA against r²SCAN+rVV10": {"on_each_member's_sign": {"agree": 4, "disagree": 0}, "on_each_pair's_order": {"agree": 6, "disagree": 0}, "mean_difference": -9.7, "mean_absolute_difference_as_percent_of_the_mean_size": 21.6, "mean_absolute_difference_in_changes_between_members_as_percent_of_their_mean_size": 65.0}, "HSE06 against r²SCAN+rVV10": {"on_each_member's_sign": {"agree": 4, "disagree": 0}, "on_each_pair's_order": {"agree": 6, "disagree": 0}, "mean_difference": 1.65, "mean_absolute_difference_as_percent_of_the_mean_size": 4.4, "mean_absolute_difference_in_changes_between_members_as_percent_of_their_mean_size": 16.1}, "r²SCAN against r²SCAN+rVV10": {"on_each_member's_sign": {"agree": 3, "disagree": 0}, "on_each_pair's_order": {"agree": 3, "disagree": 0}, "mean_difference": 17.0, "mean_absolute_difference_as_percent_of_the_mean_size": 32.3, "mean_absolute_difference_in_changes_between_members_as_percent_of_their_mean_size": 96.7}}}, {"quantity": "the monoclinic phase's mean static permittivity", "methods_and_checks": ["DFT, for one domain at 0 K, from structures that the learned potential PET-MAD proposed. Each functional has its own relaxations. Against measurements, the static permittivity of stress-free cells in r²SCAN+rVV10 had errors of −31 to +145% (8 values) in HfO2 and its alloys and −11 to +27% (6 values) in ZrO2 and its alloys."], "members": [{"member": "n = 0 (Hf32O64)", "r²SCAN+rVV10": 17.3, "r²SCAN": 17.6, "PBEsol": 18.2, "LDA": 17.5, "HSE06": 17.0}, {"member": "n = 1 (Hf30GdNbO64)", "r²SCAN+rVV10": 17.8, "r²SCAN": 18.2, "PBEsol": 18.8, "LDA": 17.9, "HSE06": 17.5}, {"member": "n = 2 (Hf28Gd2Nb2O64)", "r²SCAN+rVV10": 18.5, "r²SCAN": 18.9, "PBEsol": 19.4, "LDA": 18.5, "HSE06": 18.3}, {"member": "n = 4 (Hf24Gd4Nb4O64)", "r²SCAN+rVV10": 19.6, "r²SCAN": 20.0, "PBEsol": 20.5, "LDA": 19.4, "HSE06": 19.3}], "agreement": {"margin": 0.2, "all methods": {"on_each_member's_sign": {"agree": 4, "disagree": 0}, "on_each_pair's_order": {"agree": 6, "disagree": 0}}, "r²SCAN against r²SCAN+rVV10": {"on_each_member's_sign": {"agree": 4, "disagree": 0}, "on_each_pair's_order": {"agree": 6, "disagree": 0}, "mean_difference": 0.375, "mean_absolute_difference_as_percent_of_the_mean_size": 2.0, "mean_absolute_difference_in_changes_between_members_as_percent_of_their_mean_size": 3.9}, "PBEsol against r²SCAN+rVV10": {"on_each_member's_sign": {"agree": 4, "disagree": 0}, "on_each_pair's_order": {"agree": 6, "disagree": 0}, "mean_difference": 0.925, "mean_absolute_difference_as_percent_of_the_mean_size": 5.1, "mean_absolute_difference_in_changes_between_members_as_percent_of_their_mean_size": 3.9}, "LDA against r²SCAN+rVV10": {"on_each_member's_sign": {"agree": 4, "disagree": 0}, "on_each_pair's_order": {"agree": 6, "disagree": 0}, "mean_difference": 0.025, "mean_absolute_difference_as_percent_of_the_mean_size": 0.7, "mean_absolute_difference_in_changes_between_members_as_percent_of_their_mean_size": 17.1}, "HSE06 against r²SCAN+rVV10": {"on_each_member's_sign": {"agree": 4, "disagree": 0}, "on_each_pair's_order": {"agree": 6, "disagree": 0}, "mean_difference": -0.275, "mean_absolute_difference_as_percent_of_the_mean_size": 1.5, "mean_absolute_difference_in_changes_between_members_as_percent_of_their_mean_size": 3.9}}}]}